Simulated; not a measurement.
{"material": "amorphous Zr₀.₉Ti₀.₁O₂ on GaN", "family": "amorphous insulators on GaN and silicon carbide", "design": {"channel": "GaN", "host": "Zr", "guest": "Ti", "share": 0.1, "nitrogen": 0}, "what": "one periodic stack of amorphous Zr₀.₉Ti₀.₁O₂ and GaN(0001), with two interfaces", "formula": "Ga120Ti4Zr31H18N120O79", "method": "Quenched from the melt with the learned potential PET-MAD, and partly relaxed in r²SCAN with the channel's inner planes held. The barriers use this stack's line-up, HSE06 edges for the channel, and dielectric-dependent PBE0 edges for the vibrating glass. The channel is two mirrored halves, whose backs are capped with hydrogen and face each other across a gap.", "check_against_measurements": {"summary": "Barriers for holes were compared with 18 photoemission values from three groups, mostly of simple oxides on GaN. A change of insulator within one group's values was 0.63 eV off, against 1.03 eV for predicting no change, but among the metal oxides alone it was hardly better than predicting no change. Barriers for electrons failed the same check (1.6 eV off, no better than no change), and oxynitrides, the interface's own dipole and the other properties are unchecked.", "properties": {"barrier for holes": {"bar": "missed, with an error in a change of 0.63 eV, where 0.5 was allowed and predicting no change gives 1.03", "least_change_taken_as_resolved": "0.65 eV"}}, "failed": {"barrier for electrons": "an error in a change of 1.63 eV, against a bar of 0.50 and 1.60 for predicting no change"}}, "known_limit": "Against 12 measured cases on GaN and SiC, ten of this method's conduction edges were within about 0.8 eV, as often high as low. MgO's was about 3 eV too low, and that of an oxide of Al and Ti 1.5 eV too high. So a change in the barrier for electrons between insulators was no better than predicting none.", "caveats": ["By our own rule, a cell is partly crystallised if its cations' strongest Bragg peak is over half a perfect crystal's. Glassy ones have 0.15 to 0.4 of it, and some lie between.", "The hybrid's gaps of these glasses can miss those of real films by about 2 eV either way. Silica's is 9.9 eV against a measured 8.9 (Afanas'ev and Stesmans, 2000), and MgO's barriers on GaN are 2.3 eV for holes and 0.1 for electrons, against a measured 1.2 and 2.8 (Supardan and colleagues, 2019)."], "against_photoemission": "This very pair wasn't compared. In the check's ZrO₂ on GaN, the insulator's conduction edge over the channel's valence edge is 0.32 eV below one group's measured value, and the barrier for holes is 0.75 eV above one group's measured value. This design may miss by another amount.", "quench_ps": 13.8, "partly_crystallised": false, "strongest_bragg_peak_of_the_cations": 0.27, "barriers_ev": {"electrons": 1.523, "holes": 0.849}, "r2scan_gap_at_one_k_point_ev": 2.295, "largest_force_left_ev_angstrom": 0.134, "structure_from_learned_potential": {"lattice_angstrom": [[9.567, 5.524, 0.0], [-9.567, 5.524, 0.0], [0.0, 0.0, 44.9]], "sites_fractional": [["Ga", 0.999, 0.4988, 0.6229], ["Ga", 0.1675, 0.8389, 0.624], ["Ga", 0.9998, 0.0008, 0.622], ["Ga", 0.1675, 0.3343, 0.6237], ["Ga", 0.3305, 0.6705, 0.6273], ["Ga", 0.3352, 0.1725, 0.6251], ["Ga", 0.5024, 0.5027, 0.6241], ["Ga", 0.6699, 0.8333, 0.6254], ["Ga", 0.5002, 0.0003, 0.6239], ["Ga", 0.6676, 0.3322, 0.6262], ["Ga", 0.8314, 0.6633, 0.6261], ["Ga", 0.8294, 0.1641, 0.6245], ["N", 0.1649, 0.6692, 0.6106], ["N", 0.3354, 0.0055, 0.61], ["N", 0.1679, 0.1689, 0.6095], ["N", 0.3345, 0.5051, 0.6112], ["N", 0.5016, 0.8321, 0.6115], ["N", 0.5034, 0.3359, 0.611], ["N", 0.6686, 0.6675, 0.6105], ["N", 0.832, 0.9997, 0.6097], ["N", 0.6657, 0.1673, 0.6102], ["N", 0.8316, 0.4987, 0.6105], ["N", 0.9964, 0.8302, 0.6107], ["N", 0.9984, 0.3301, 0.6103], ["Ga", 0.167, 0.6672, 0.5672], ["Ga", 0.3339, 0.0011, 0.567], ["Ga", 0.1673, 0.1672, 0.5665], ["Ga", 0.3339, 0.5015, 0.5675], ["Ga", 0.5002, 0.8326, 0.5677], ["Ga", 0.5008, 0.3334, 0.5674], ["Ga", 0.6674, 0.667, 0.5672], ["Ga", 0.8325, 0.9998, 0.5667], ["Ga", 0.6667, 0.1672, 0.5671], ["Ga", 0.8325, 0.4998, 0.5672], ["Ga", 0.9991, 0.8319, 0.5671], ["Ga", 0.9996, 0.3323, 0.5669], ["N", 0.0, 0.5, 0.5528], ["N", 0.1667, 0.8333, 0.5528], ["N", 0.0, 0.0, 0.5528], ["N", 0.1667, 0.3333, 0.5528], ["N", 0.3333, 0.6667, 0.5528], ["N", 0.3333, 0.1667, 0.5528], ["N", 0.5, 0.5, 0.5528], ["N", 0.6667, 0.8333, 0.5528], ["N", 0.5, 0.0, 0.5528], ["N", 0.6667, 0.3333, 0.5528], ["N", 0.8333, 0.6667, 0.5528], ["N", 0.8333, 0.1667, 0.5528], ["Ga", 0.0, 0.5, 0.5092], ["Ga", 0.1667, 0.8333, 0.5092], ["Ga", 0.0, 0.0, 0.5092], ["Ga", 0.1667, 0.3333, 0.5092], ["Ga", 0.3333, 0.6667, 0.5092], ["Ga", 0.3333, 0.1667, 0.5092], ["Ga", 0.5, 0.5, 0.5092], ["Ga", 0.6667, 0.8333, 0.5092], ["Ga", 0.5, 0.0, 0.5092], ["Ga", 0.6667, 0.3333, 0.5092], ["Ga", 0.8333, 0.6667, 0.5092], ["Ga", 0.8333, 0.1667, 0.5092], ["N", 0.1667, 0.6667, 0.495], ["N", 0.3333, 1.0, 0.495], ["N", 0.1667, 0.1667, 0.495], ["N", 0.3333, 0.5, 0.495], ["N", 0.5, 0.8333, 0.495], ["N", 0.5, 0.3333, 0.495], ["N", 0.6667, 0.6667, 0.495], ["N", 0.8333, 1.0, 0.495], ["N", 0.6667, 0.1667, 0.495], ["N", 0.8333, 0.5, 0.495], ["N", 0.0, 0.8333, 0.495], ["N", 1.0, 0.3333, 0.495], ["Ga", 0.1667, 0.6667, 0.4514], ["Ga", 0.3333, 1.0, 0.4514], ["Ga", 0.1667, 0.1667, 0.4514], ["Ga", 0.3333, 0.5, 0.4514], ["Ga", 0.5, 0.8333, 0.4514], ["Ga", 0.5, 0.3333, 0.4514], ["Ga", 0.6667, 0.6667, 0.4514], ["Ga", 0.8333, 1.0, 0.4514], ["Ga", 0.6667, 0.1667, 0.4514], ["Ga", 0.8333, 0.5, 0.4514], ["Ga", 0.0, 0.8333, 0.4514], ["Ga", 1.0, 0.3333, 0.4514], ["N", 0.0, 0.5, 0.4371], ["N", 0.1667, 0.8333, 0.4371], ["N", 0.0, 0.0, 0.4371], ["N", 0.1667, 0.3333, 0.4371], ["N", 0.3333, 0.6667, 0.4371], ["N", 0.3333, 0.1667, 0.4371], ["N", 0.5, 0.5, 0.4371], ["N", 0.6667, 0.8333, 0.4371], ["N", 0.5, 0.0, 0.4371], ["N", 0.6667, 0.3333, 0.4371], ["N", 0.8333, 0.6667, 0.4371], ["N", 0.8333, 0.1667, 0.4371], ["Ga", 0.0, 0.5, 0.3935], ["Ga", 0.1667, 0.8333, 0.3935], ["Ga", 0.0, 0.0, 0.3935], ["Ga", 0.1667, 0.3333, 0.3935], ["Ga", 0.3333, 0.6667, 0.3935], ["Ga", 0.3333, 0.1667, 0.3935], ["Ga", 0.5, 0.5, 0.3935], ["Ga", 0.6667, 0.8333, 0.3935], ["Ga", 0.5, 0.0, 0.3935], ["Ga", 0.6667, 0.3333, 0.3935], ["Ga", 0.8333, 0.6667, 0.3935], ["Ga", 0.8333, 0.1667, 0.3935], ["N", 0.1667, 0.6667, 0.3793], ["N", 0.3333, 1.0, 0.3793], ["N", 0.1667, 0.1667, 0.3793], ["N", 0.3333, 0.5, 0.3793], ["N", 0.5, 0.8333, 0.3793], ["N", 0.5, 0.3333, 0.3793], ["N", 0.6667, 0.6667, 0.3793], ["N", 0.8333, 1.0, 0.3793], ["N", 0.6667, 0.1667, 0.3793], ["N", 0.8333, 0.5, 0.3793], ["N", 0.0, 0.8333, 0.3793], ["N", 1.0, 0.3333, 0.3793], ["H", 0.3333, 1.0, 0.3565], ["H", 0.1667, 0.1667, 0.3565], ["H", 0.3333, 0.5, 0.3565], ["H", 0.5, 0.8333, 0.3565], ["H", 0.6667, 0.6667, 0.3565], ["H", 0.6667, 0.1667, 0.3565], ["H", 0.8333, 0.5, 0.3565], ["H", 0.0, 0.8333, 0.3565], ["H", 1.0, 0.3333, 0.3565], ["Ga", 0.9954, 0.4959, 1.0], ["Ga", 0.1697, 0.8314, 0.9994], ["Ga", 0.0016, 0.997, 0.9981], ["Ga", 0.1659, 0.332, 0.9985], ["Ga", 0.3345, 0.6661, 0.9998], ["Ga", 0.3305, 0.1635, 0.9984], ["Ga", 0.5008, 0.5045, 0.9988], ["Ga", 0.6689, 0.8339, 0.9988], ["Ga", 0.5019, 0.0007, 0.0017], ["Ga", 0.669, 0.3348, 0.0071], ["Ga", 0.8322, 0.6685, 0.0006], ["Ga", 0.8347, 0.1663, 0.0024], ["N", 0.1646, 0.6628, 0.0135], ["N", 0.3338, 0.9999, 0.0142], ["N", 0.1665, 0.1656, 0.0133], ["N", 0.3327, 0.497, 0.0138], ["N", 0.5025, 0.8337, 0.0142], ["N", 0.4988, 0.3337, 0.0123], ["N", 0.6659, 0.6678, 0.0144], ["N", 0.836, 0.9981, 0.0139], ["N", 0.6675, 0.1679, 0.0161], ["N", 0.8325, 0.5035, 0.0155], ["N", 0.0026, 0.8319, 0.0139], ["N", 0.0019, 0.3329, 0.0148], ["Ga", 0.1667, 0.6665, 0.0573], ["Ga", 0.3329, 0.9999, 0.0577], ["Ga", 0.1661, 0.1665, 0.057], ["Ga", 0.3328, 0.4993, 0.0573], ["Ga", 0.5006, 0.8327, 0.0577], ["Ga", 0.4978, 0.3335, 0.0579], ["Ga", 0.6665, 0.6671, 0.0577], ["Ga", 0.834, 0.9987, 0.0576], ["Ga", 0.6667, 0.1656, 0.0594], ["Ga", 0.835, 0.5022, 0.059], ["Ga", 0.0009, 0.8339, 0.0574], ["Ga", 0.0014, 0.3337, 0.0579], ["N", 0.0, 0.5, 0.0721], ["N", 0.1667, 0.8333, 0.0721], ["N", 0.0, 0.0, 0.0721], ["N", 0.1667, 0.3333, 0.0721], ["N", 0.3333, 0.6667, 0.0721], ["N", 0.3333, 0.1667, 0.0721], ["N", 0.5, 0.5, 0.0721], ["N", 0.6667, 0.8333, 0.0721], ["N", 0.5, 0.0, 0.0721], ["N", 0.6667, 0.3333, 0.0721], ["N", 0.8333, 0.6667, 0.0721], ["N", 0.8333, 0.1667, 0.0721], ["Ga", 0.0, 0.5, 0.1157], ["Ga", 0.1667, 0.8333, 0.1157], ["Ga", 0.0, 0.0, 0.1157], ["Ga", 0.1667, 0.3333, 0.1157], ["Ga", 0.3333, 0.6667, 0.1157], ["Ga", 0.3333, 0.1667, 0.1157], ["Ga", 0.5, 0.5, 0.1157], ["Ga", 0.6667, 0.8333, 0.1157], ["Ga", 0.5, 0.0, 0.1157], ["Ga", 0.6667, 0.3333, 0.1157], ["Ga", 0.8333, 0.6667, 0.1157], ["Ga", 0.8333, 0.1667, 0.1157], ["N", 0.1667, 0.6667, 0.1299], ["N", 0.3333, 1.0, 0.1299], ["N", 0.1667, 0.1667, 0.1299], ["N", 0.3333, 0.5, 0.1299], ["N", 0.5, 0.8333, 0.1299], ["N", 0.5, 0.3333, 0.1299], ["N", 0.6667, 0.6667, 0.1299], ["N", 0.8333, 1.0, 0.1299], ["N", 0.6667, 0.1667, 0.1299], ["N", 0.8333, 0.5, 0.1299], ["N", 0.0, 0.8333, 0.1299], ["N", 1.0, 0.3333, 0.1299], ["Ga", 0.1667, 0.6667, 0.1735], ["Ga", 0.3333, 1.0, 0.1735], ["Ga", 0.1667, 0.1667, 0.1735], ["Ga", 0.3333, 0.5, 0.1735], ["Ga", 0.5, 0.8333, 0.1735], ["Ga", 0.5, 0.3333, 0.1735], ["Ga", 0.6667, 0.6667, 0.1735], ["Ga", 0.8333, 1.0, 0.1735], ["Ga", 0.6667, 0.1667, 0.1735], ["Ga", 0.8333, 0.5, 0.1735], ["Ga", 0.0, 0.8333, 0.1735], ["Ga", 1.0, 0.3333, 0.1735], ["N", 0.0, 0.5, 0.1878], ["N", 0.1667, 0.8333, 0.1878], ["N", 0.0, 0.0, 0.1878], ["N", 0.1667, 0.3333, 0.1878], ["N", 0.3333, 0.6667, 0.1878], ["N", 0.3333, 0.1667, 0.1878], ["N", 0.5, 0.5, 0.1878], ["N", 0.6667, 0.8333, 0.1878], ["N", 0.5, 0.0, 0.1878], ["N", 0.6667, 0.3333, 0.1878], ["N", 0.8333, 0.6667, 0.1878], ["N", 0.8333, 0.1667, 0.1878], ["Ga", 0.0, 0.5, 0.2314], ["Ga", 0.1667, 0.8333, 0.2314], ["Ga", 0.0, 0.0, 0.2314], ["Ga", 0.1667, 0.3333, 0.2314], ["Ga", 0.3333, 0.6667, 0.2314], ["Ga", 0.3333, 0.1667, 0.2314], ["Ga", 0.5, 0.5, 0.2314], ["Ga", 0.6667, 0.8333, 0.2314], ["Ga", 0.5, 0.0, 0.2314], ["Ga", 0.6667, 0.3333, 0.2314], ["Ga", 0.8333, 0.6667, 0.2314], ["Ga", 0.8333, 0.1667, 0.2314], ["N", 0.1667, 0.6667, 0.2456], ["N", 0.3333, 1.0, 0.2456], ["N", 0.1667, 0.1667, 0.2456], ["N", 0.3333, 0.5, 0.2456], ["N", 0.5, 0.8333, 0.2456], ["N", 0.5, 0.3333, 0.2456], ["N", 0.6667, 0.6667, 0.2456], ["N", 0.8333, 1.0, 0.2456], ["N", 0.6667, 0.1667, 0.2456], ["N", 0.8333, 0.5, 0.2456], ["N", 0.0, 0.8333, 0.2456], ["N", 1.0, 0.3333, 0.2456], ["H", 0.3333, 1.0, 0.2684], ["H", 0.1667, 0.1667, 0.2684], ["H", 0.3333, 0.5, 0.2684], ["H", 0.5, 0.8333, 0.2684], ["H", 0.6667, 0.6667, 0.2684], ["H", 0.6667, 0.1667, 0.2684], ["H", 0.8333, 0.5, 0.2684], ["H", 0.0, 0.8333, 0.2684], ["H", 1.0, 0.3333, 0.2684], ["O", 0.7062, 0.9498, 0.8051], ["O", 0.1716, 0.981, 0.9126], ["Zr", 0.8063, 0.6146, 0.8779], ["O", 0.8278, 0.6837, 0.9595], ["O", 0.4651, 0.0499, 0.7185], ["Zr", 0.9095, 0.1413, 0.8771], ["O", 0.5198, 0.5379, 0.9577], ["Zr", 0.1238, 0.1303, 0.756], ["O", 0.9337, 0.0682, 0.8351], ["O", 0.712, 0.9654, 0.8874], ["O", 0.1639, 0.5726, 0.8327], ["O", 0.1797, 0.3588, 0.6649], ["O", 0.7633, 0.7141, 0.8434], ["O", 0.6817, 0.32, 0.6676], ["Zr", 0.171, 0.0434, 0.6905], ["O", 0.486, 0.9457, 0.9077], ["O", 0.7964, 0.1274, 0.665], ["O", 0.5119, 0.5125, 0.6656], ["O", 0.0998, 0.2877, 0.7684], ["O", 0.3234, 0.2043, 0.6654], ["Zr", 0.5585, 0.5927, 0.817], ["O", 0.663, 0.4736, 0.8039], ["Zr", 0.6709, 0.0023, 0.9346], ["O", 0.0845, 0.9317, 0.8308], ["O", 0.0979, 0.1371, 0.8807], ["O", 0.2469, 0.0676, 0.7737], ["Zr", 0.1489, 0.1548, 0.9279], ["O", 0.9544, 0.3385, 0.8071], ["Zr", 0.4952, 0.9006, 0.8073], ["Zr", 0.5056, 0.8015, 0.8762], ["O", 0.9273, 0.4446, 0.9625], ["Zr", 0.0065, 0.8043, 0.9325], ["O", 0.8499, 0.4481, 0.7768], ["O", 0.8377, 0.7744, 0.9059], ["O", 0.8104, 0.6284, 0.6674], ["Zr", 0.6701, 0.66, 0.6955], ["O", 0.7642, 0.8286, 0.7224], ["Zr", 0.3464, 0.3935, 0.6938], ["O", 0.9317, 0.9894, 0.7762], ["O", 0.7527, 0.1972, 0.908], ["O", 0.323, 0.1496, 0.9571], ["Zr", 0.9479, 0.3276, 0.9328], ["Zr", 0.3284, 0.5383, 0.9277], ["O", 0.703, 0.0176, 0.7184], ["O", 0.8065, 0.1562, 0.9623], ["O", 0.6572, 0.3431, 0.8608], ["Zr", 0.8494, 0.0065, 0.6912], ["O", 0.7604, 0.3109, 0.7222], ["Zr", 0.5997, 0.1382, 0.8765], ["Ti", 0.848, 0.1384, 0.8082], ["O", 0.016, 0.0366, 0.7182], ["O", 0.0222, 0.9849, 0.9572], ["Zr", 0.9533, 0.3579, 0.7534], ["O", 0.4869, 0.4805, 0.8526], ["Zr", 0.468, 0.3447, 0.8833], ["Zr", 0.8375, 0.4794, 0.6942], ["O", 0.6833, 0.8438, 0.9567], ["Zr", 0.7912, 0.5932, 0.7699], ["O", 0.1279, 0.4975, 0.9204], ["Zr", 0.6445, 0.1423, 0.6961], ["Zr", 0.787, 0.3862, 0.822], ["Zr", 0.3239, 0.8575, 0.6911], ["O", 0.7462, 0.1806, 0.8373], ["Zr", 0.8899, 0.8678, 0.8135], ["O", 0.9772, 0.2641, 0.7115], ["O", 0.1949, 0.2701, 0.8231], ["O", 0.1854, 0.8861, 0.664], ["O", 0.705, 0.8271, 0.6664], ["O", 0.9196, 0.5599, 0.8438], ["O", 0.4933, 0.9966, 0.6649], ["O", 0.716, 0.7244, 0.7837], ["O", 0.5074, 0.7361, 0.8345], ["O", 0.323, 0.3478, 0.9109], ["Ti", 0.1745, 0.1232, 0.8448], ["O", 0.5405, 0.6888, 0.9101], ["O", 0.4922, 0.9601, 0.8505], ["O", 0.9593, 0.7357, 0.7924], ["O", 0.4927, 0.5629, 0.7216], ["O", 0.2434, 0.4842, 0.7142], ["O", 0.1557, 0.325, 0.9569], ["O", 0.3467, 0.6606, 0.9598], ["O", 0.0125, 0.5137, 0.7185], ["O", 0.9565, 0.1444, 0.9208], ["O", 0.2733, 0.2263, 0.7205], ["O", 0.3227, 0.7749, 0.7318], ["O", 0.4774, 0.1763, 0.9047], ["O", 0.2856, 0.8252, 0.7946], ["Zr", 0.1817, 0.4324, 0.806], ["Zr", 0.1081, 0.5738, 0.8785], ["O", 0.3481, 0.1793, 0.8554], ["O", 0.5198, 0.0534, 0.7815], ["O", 0.1584, 0.5336, 0.7688], ["O", 0.5192, 0.7993, 0.7672], ["O", 0.3158, 0.642, 0.8876], ["Zr", 0.3405, 0.969, 0.7569], ["Ti", 0.0812, 0.4213, 0.6918], ["Ti", 0.6656, 0.6639, 0.934], ["O", 0.7636, 0.5743, 0.7243], ["O", 0.5135, 0.0144, 0.9608], ["O", 0.9802, 0.3482, 0.878], ["O", 0.973, 0.6352, 0.903], ["O", 0.3061, 0.6956, 0.6669], ["O", 0.9807, 0.4712, 0.6636], ["Zr", 0.3506, 0.6211, 0.7488], ["O", 0.8161, 0.1478, 0.7677], ["O", 0.1726, 0.7739, 0.8631], ["O", 0.1823, 0.8345, 0.9576], ["Zr", 0.7234, 0.9246, 0.7575], ["Zr", 0.1187, 0.7431, 0.8223], ["Zr", 0.3545, 0.0087, 0.9328], ["O", 0.6461, 0.5124, 0.9064], ["O", 0.2021, 0.9235, 0.7193], ["O", 0.0044, 0.0115, 0.6628], ["O", 0.3862, 0.5305, 0.7892]]}, "structure_after_r2scan": {"lattice_angstrom": [[9.567, 5.524, 0.0], [-9.567, 5.524, 0.0], [0.0, 0.0, 44.9]], "sites_fractional": [["Ga", 0.9984, 0.4982, 0.6232], ["Ga", 0.1669, 0.8383, 0.6242], ["Ga", 0.9994, 0.0006, 0.6222], ["Ga", 0.1669, 0.3342, 0.6238], ["Ga", 0.3306, 0.6704, 0.6274], ["Ga", 0.3343, 0.1717, 0.6253], ["Ga", 0.5015, 0.502, 0.6243], ["Ga", 0.6693, 0.8325, 0.6255], ["Ga", 0.4994, 0.9996, 0.6241], ["Ga", 0.667, 0.3315, 0.6263], ["Ga", 0.8308, 0.6625, 0.6263], ["Ga", 0.8286, 0.1632, 0.6249], ["N", 0.1646, 0.6687, 0.6108], ["N", 0.3348, 0.0049, 0.6102], ["N", 0.1675, 0.1687, 0.6097], ["N", 0.3341, 0.5046, 0.6113], ["N", 0.5014, 0.832, 0.6116], ["N", 0.5028, 0.3353, 0.6112], ["N", 0.6682, 0.6668, 0.6106], ["N", 0.8315, 0.9992, 0.6099], ["N", 0.6653, 0.1668, 0.6104], ["N", 0.8311, 0.4981, 0.6107], ["N", 0.9959, 0.8299, 0.6108], ["N", 0.9977, 0.3296, 0.6105], ["Ga", 0.167, 0.6672, 0.5673], ["Ga", 0.3338, 0.0012, 0.5671], ["Ga", 0.1673, 0.1673, 0.5667], ["Ga", 0.3338, 0.5015, 0.5676], ["Ga", 0.5002, 0.8327, 0.5678], ["Ga", 0.5008, 0.3334, 0.5675], ["Ga", 0.6674, 0.6671, 0.5673], ["Ga", 0.8325, 0.9998, 0.5669], ["Ga", 0.6665, 0.1671, 0.5672], ["Ga", 0.8324, 0.4998, 0.5674], ["Ga", 0.999, 0.8319, 0.5672], ["Ga", 0.9994, 0.3322, 0.567], ["N", 0.0, 0.5, 0.5528], ["N", 0.1667, 0.8333, 0.5528], ["N", 0.0, 0.0, 0.5528], ["N", 0.1667, 0.3333, 0.5528], ["N", 0.3333, 0.6667, 0.5528], ["N", 0.3333, 0.1667, 0.5528], ["N", 0.5, 0.5, 0.5528], ["N", 0.6667, 0.8333, 0.5528], ["N", 0.5, 0.0, 0.5528], ["N", 0.6667, 0.3333, 0.5528], ["N", 0.8333, 0.6667, 0.5528], ["N", 0.8333, 0.1667, 0.5528], ["Ga", 0.0, 0.5, 0.5092], ["Ga", 0.1667, 0.8333, 0.5092], ["Ga", 0.0, 0.0, 0.5092], ["Ga", 0.1667, 0.3333, 0.5092], ["Ga", 0.3333, 0.6667, 0.5092], ["Ga", 0.3333, 0.1667, 0.5092], ["Ga", 0.5, 0.5, 0.5092], ["Ga", 0.6667, 0.8333, 0.5092], ["Ga", 0.5, 0.0, 0.5092], ["Ga", 0.6667, 0.3333, 0.5092], ["Ga", 0.8333, 0.6667, 0.5092], ["Ga", 0.8333, 0.1667, 0.5092], ["N", 0.1667, 0.6667, 0.495], ["N", 0.3333, 1.0, 0.495], ["N", 0.1667, 0.1667, 0.495], ["N", 0.3333, 0.5, 0.495], ["N", 0.5, 0.8333, 0.495], ["N", 0.5, 0.3333, 0.495], ["N", 0.6667, 0.6667, 0.495], ["N", 0.8333, 1.0, 0.495], ["N", 0.6667, 0.1667, 0.495], ["N", 0.8333, 0.5, 0.495], ["N", 0.0, 0.8333, 0.495], ["N", 1.0, 0.3333, 0.495], ["Ga", 0.1667, 0.6667, 0.4514], ["Ga", 0.3333, 1.0, 0.4514], ["Ga", 0.1667, 0.1667, 0.4514], ["Ga", 0.3333, 0.5, 0.4514], ["Ga", 0.5, 0.8333, 0.4514], ["Ga", 0.5, 0.3333, 0.4514], ["Ga", 0.6667, 0.6667, 0.4514], ["Ga", 0.8333, 1.0, 0.4514], ["Ga", 0.6667, 0.1667, 0.4514], ["Ga", 0.8333, 0.5, 0.4514], ["Ga", 0.0, 0.8333, 0.4514], ["Ga", 1.0, 0.3333, 0.4514], ["N", 0.0, 0.5, 0.4371], ["N", 0.1667, 0.8333, 0.4371], ["N", 0.0, 0.0, 0.4371], ["N", 0.1667, 0.3333, 0.4371], ["N", 0.3333, 0.6667, 0.4371], ["N", 0.3333, 0.1667, 0.4371], ["N", 0.5, 0.5, 0.4371], ["N", 0.6667, 0.8333, 0.4371], ["N", 0.5, 0.0, 0.4371], ["N", 0.6667, 0.3333, 0.4371], ["N", 0.8333, 0.6667, 0.4371], ["N", 0.8333, 0.1667, 0.4371], ["Ga", 0.0, 0.5, 0.3935], ["Ga", 0.1667, 0.8333, 0.3935], ["Ga", 0.0, 0.0, 0.3935], ["Ga", 0.1667, 0.3333, 0.3935], ["Ga", 0.3333, 0.6667, 0.3935], ["Ga", 0.3333, 0.1667, 0.3935], ["Ga", 0.5, 0.5, 0.3935], ["Ga", 0.6667, 0.8333, 0.3935], ["Ga", 0.5, 0.0, 0.3935], ["Ga", 0.6667, 0.3333, 0.3935], ["Ga", 0.8333, 0.6667, 0.3935], ["Ga", 0.8333, 0.1667, 0.3935], ["N", 0.1667, 0.6667, 0.3793], ["N", 0.3333, 1.0, 0.3793], ["N", 0.1667, 0.1667, 0.3793], ["N", 0.3333, 0.5, 0.3793], ["N", 0.5, 0.8333, 0.3793], ["N", 0.5, 0.3333, 0.3793], ["N", 0.6667, 0.6667, 0.3793], ["N", 0.8333, 1.0, 0.3793], ["N", 0.6667, 0.1667, 0.3793], ["N", 0.8333, 0.5, 0.3793], ["N", 0.0, 0.8333, 0.3793], ["N", 1.0, 0.3333, 0.3793], ["H", 0.3333, 1.0, 0.3565], ["H", 0.1667, 0.1667, 0.3565], ["H", 0.3333, 0.5, 0.3565], ["H", 0.5, 0.8333, 0.3565], ["H", 0.6667, 0.6667, 0.3565], ["H", 0.6667, 0.1667, 0.3565], ["H", 0.8333, 0.5, 0.3565], ["H", 0.0, 0.8333, 0.3565], ["H", 1.0, 0.3333, 0.3565], ["Ga", 0.9949, 0.4962, 0.9998], ["Ga", 0.1683, 0.8305, 0.9993], ["Ga", 0.0017, 0.9976, 0.9979], ["Ga", 0.1702, 0.3334, 0.9991], ["Ga", 0.3346, 0.6661, 0.9999], ["Ga", 0.3307, 0.1634, 0.9983], ["Ga", 0.5008, 0.5041, 0.999], ["Ga", 0.6683, 0.8341, 0.9988], ["Ga", 0.5006, 0.0004, 0.0019], ["Ga", 0.6701, 0.3356, 0.0065], ["Ga", 0.8321, 0.669, 0.0006], ["Ga", 0.8346, 0.167, 0.0012], ["N", 0.1645, 0.6626, 0.0135], ["N", 0.3327, 0.9991, 0.0143], ["N", 0.1668, 0.1648, 0.0136], ["N", 0.3348, 0.4991, 0.0145], ["N", 0.5023, 0.8341, 0.0144], ["N", 0.4993, 0.3334, 0.0126], ["N", 0.6661, 0.6684, 0.0145], ["N", 0.8362, 0.9995, 0.0136], ["N", 0.6678, 0.1682, 0.0157], ["N", 0.8327, 0.5043, 0.0157], ["N", 0.0024, 0.8327, 0.0139], ["N", 0.0027, 0.3328, 0.0142], ["Ga", 0.1666, 0.6664, 0.0572], ["Ga", 0.3326, 0.9998, 0.0576], ["Ga", 0.166, 0.1662, 0.057], ["Ga", 0.3331, 0.4996, 0.0575], ["Ga", 0.5006, 0.8327, 0.0576], ["Ga", 0.4979, 0.3334, 0.0577], ["Ga", 0.6665, 0.6673, 0.0576], ["Ga", 0.8341, 0.9992, 0.0572], ["Ga", 0.6669, 0.1657, 0.0591], ["Ga", 0.8349, 0.5024, 0.0589], ["Ga", 0.0009, 0.834, 0.0573], ["Ga", 0.0013, 0.3335, 0.0575], ["N", 0.0, 0.5, 0.0721], ["N", 0.1667, 0.8333, 0.0721], ["N", 0.0, 0.0, 0.0721], ["N", 0.1667, 0.3333, 0.0721], ["N", 0.3333, 0.6667, 0.0721], ["N", 0.3333, 0.1667, 0.0721], ["N", 0.5, 0.5, 0.0721], ["N", 0.6667, 0.8333, 0.0721], ["N", 0.5, 0.0, 0.0721], ["N", 0.6667, 0.3333, 0.0721], ["N", 0.8333, 0.6667, 0.0721], ["N", 0.8333, 0.1667, 0.0721], ["Ga", 0.0, 0.5, 0.1157], ["Ga", 0.1667, 0.8333, 0.1157], ["Ga", 0.0, 0.0, 0.1157], ["Ga", 0.1667, 0.3333, 0.1157], ["Ga", 0.3333, 0.6667, 0.1157], ["Ga", 0.3333, 0.1667, 0.1157], ["Ga", 0.5, 0.5, 0.1157], ["Ga", 0.6667, 0.8333, 0.1157], ["Ga", 0.5, 0.0, 0.1157], ["Ga", 0.6667, 0.3333, 0.1157], ["Ga", 0.8333, 0.6667, 0.1157], ["Ga", 0.8333, 0.1667, 0.1157], ["N", 0.1667, 0.6667, 0.1299], ["N", 0.3333, 1.0, 0.1299], ["N", 0.1667, 0.1667, 0.1299], ["N", 0.3333, 0.5, 0.1299], ["N", 0.5, 0.8333, 0.1299], ["N", 0.5, 0.3333, 0.1299], ["N", 0.6667, 0.6667, 0.1299], ["N", 0.8333, 1.0, 0.1299], ["N", 0.6667, 0.1667, 0.1299], ["N", 0.8333, 0.5, 0.1299], ["N", 0.0, 0.8333, 0.1299], ["N", 1.0, 0.3333, 0.1299], ["Ga", 0.1667, 0.6667, 0.1735], ["Ga", 0.3333, 1.0, 0.1735], ["Ga", 0.1667, 0.1667, 0.1735], ["Ga", 0.3333, 0.5, 0.1735], ["Ga", 0.5, 0.8333, 0.1735], ["Ga", 0.5, 0.3333, 0.1735], ["Ga", 0.6667, 0.6667, 0.1735], ["Ga", 0.8333, 1.0, 0.1735], ["Ga", 0.6667, 0.1667, 0.1735], ["Ga", 0.8333, 0.5, 0.1735], ["Ga", 0.0, 0.8333, 0.1735], ["Ga", 1.0, 0.3333, 0.1735], ["N", 0.0, 0.5, 0.1878], ["N", 0.1667, 0.8333, 0.1878], ["N", 0.0, 0.0, 0.1878], ["N", 0.1667, 0.3333, 0.1878], ["N", 0.3333, 0.6667, 0.1878], ["N", 0.3333, 0.1667, 0.1878], ["N", 0.5, 0.5, 0.1878], ["N", 0.6667, 0.8333, 0.1878], ["N", 0.5, 0.0, 0.1878], ["N", 0.6667, 0.3333, 0.1878], ["N", 0.8333, 0.6667, 0.1878], ["N", 0.8333, 0.1667, 0.1878], ["Ga", 0.0, 0.5, 0.2314], ["Ga", 0.1667, 0.8333, 0.2314], ["Ga", 0.0, 0.0, 0.2314], ["Ga", 0.1667, 0.3333, 0.2314], ["Ga", 0.3333, 0.6667, 0.2314], ["Ga", 0.3333, 0.1667, 0.2314], ["Ga", 0.5, 0.5, 0.2314], ["Ga", 0.6667, 0.8333, 0.2314], ["Ga", 0.5, 0.0, 0.2314], ["Ga", 0.6667, 0.3333, 0.2314], ["Ga", 0.8333, 0.6667, 0.2314], ["Ga", 0.8333, 0.1667, 0.2314], ["N", 0.1667, 0.6667, 0.2456], ["N", 0.3333, 1.0, 0.2456], ["N", 0.1667, 0.1667, 0.2456], ["N", 0.3333, 0.5, 0.2456], ["N", 0.5, 0.8333, 0.2456], ["N", 0.5, 0.3333, 0.2456], ["N", 0.6667, 0.6667, 0.2456], ["N", 0.8333, 1.0, 0.2456], ["N", 0.6667, 0.1667, 0.2456], ["N", 0.8333, 0.5, 0.2456], ["N", 0.0, 0.8333, 0.2456], ["N", 1.0, 0.3333, 0.2456], ["H", 0.3333, 1.0, 0.2684], ["H", 0.1667, 0.1667, 0.2684], ["H", 0.3333, 0.5, 0.2684], ["H", 0.5, 0.8333, 0.2684], ["H", 0.6667, 0.6667, 0.2684], ["H", 0.6667, 0.1667, 0.2684], ["H", 0.8333, 0.5, 0.2684], ["H", 0.0, 0.8333, 0.2684], ["H", 1.0, 0.3333, 0.2684], ["O", 0.7037, 0.9474, 0.8055], ["O", 0.1684, 0.9773, 0.9129], ["Zr", 0.8015, 0.6078, 0.8774], ["O", 0.827, 0.6846, 0.9596], ["O", 0.4639, 0.0469, 0.7191], ["Zr", 0.905, 0.14, 0.8779], ["O", 0.5182, 0.5337, 0.9582], ["Zr", 0.1212, 0.1274, 0.756], ["O", 0.9286, 0.0642, 0.8361], ["O", 0.7118, 0.9598, 0.8894], ["O", 0.1603, 0.57, 0.8333], ["O", 0.178, 0.3581, 0.665], ["O", 0.7628, 0.713, 0.8438], ["O", 0.6798, 0.319, 0.6678], ["Zr", 0.1681, 0.0404, 0.6905], ["O", 0.4804, 0.9406, 0.9075], ["O", 0.7957, 0.1266, 0.6653], ["O", 0.5096, 0.5107, 0.6657], ["O", 0.0943, 0.2819, 0.7698], ["O", 0.321, 0.2019, 0.6657], ["Zr", 0.5565, 0.5899, 0.8166], ["O", 0.6619, 0.4723, 0.8041], ["Zr", 0.6614, 0.9964, 0.935], ["O", 0.0816, 0.9303, 0.8311], ["O", 0.0878, 0.1265, 0.8818], ["O", 0.2434, 0.0646, 0.7741], ["Zr", 0.1499, 0.1583, 0.9285], ["O", 0.9508, 0.3363, 0.8081], ["Zr", 0.4915, 0.8941, 0.8075], ["Zr", 0.5036, 0.7958, 0.8768], ["O", 0.9207, 0.4485, 0.9627], ["Zr", 0.0032, 0.8021, 0.9319], ["O", 0.847, 0.4451, 0.7771], ["O", 0.8332, 0.7674, 0.9057], ["O", 0.8096, 0.6285, 0.6677], ["Zr", 0.6673, 0.6583, 0.6955], ["O", 0.7602, 0.8261, 0.7226], ["Zr", 0.3436, 0.3906, 0.6937], ["O", 0.9282, 0.9887, 0.7766], ["O", 0.7421, 0.1894, 0.9067], ["O", 0.3222, 0.1459, 0.9573], ["Zr", 0.9268, 0.3317, 0.9307], ["Zr", 0.3229, 0.5297, 0.929], ["O", 0.703, 0.0175, 0.7187], ["O", 0.8015, 0.1579, 0.9612], ["O", 0.6544, 0.3411, 0.8612], ["Zr", 0.8475, 0.0041, 0.6915], ["O", 0.7591, 0.3094, 0.7222], ["Zr", 0.5905, 0.1326, 0.8754], ["Ti", 0.8459, 0.1359, 0.8086], ["O", 0.0125, 0.0308, 0.7185], ["O", 0.0196, 0.9872, 0.957], ["Zr", 0.95, 0.3556, 0.7536], ["O", 0.492, 0.4814, 0.853], ["Zr", 0.4653, 0.3414, 0.8831], ["Zr", 0.8355, 0.4781, 0.6943], ["O", 0.6783, 0.844, 0.9572], ["Zr", 0.7898, 0.5912, 0.7698], ["O", 0.1211, 0.4853, 0.9209], ["Zr", 0.6427, 0.141, 0.6962], ["Zr", 0.785, 0.3824, 0.8221], ["Zr", 0.3235, 0.8564, 0.6912], ["O", 0.7416, 0.1766, 0.8378], ["Zr", 0.8874, 0.866, 0.8137], ["O", 0.9754, 0.261, 0.7122], ["O", 0.1905, 0.2702, 0.8252], ["O", 0.184, 0.8838, 0.6643], ["O", 0.7024, 0.8257, 0.6665], ["O", 0.9151, 0.5572, 0.8439], ["O", 0.4921, 0.9969, 0.6651], ["O", 0.7145, 0.7217, 0.7842], ["O", 0.5039, 0.731, 0.8351], ["O", 0.3201, 0.3448, 0.9096], ["Ti", 0.1681, 0.1191, 0.8458], ["O", 0.5374, 0.6824, 0.9107], ["O", 0.4886, 0.9528, 0.8506], ["O", 0.9572, 0.7337, 0.793], ["O", 0.489, 0.5608, 0.7216], ["O", 0.2396, 0.4799, 0.7145], ["O", 0.1861, 0.3315, 0.9582], ["O", 0.343, 0.6584, 0.9601], ["O", 0.0102, 0.5108, 0.7188], ["O", 0.9696, 0.1706, 0.9215], ["O", 0.268, 0.2235, 0.7205], ["O", 0.3211, 0.7726, 0.732], ["O", 0.4741, 0.1735, 0.905], ["O", 0.282, 0.8211, 0.795], ["Zr", 0.1775, 0.4296, 0.8063], ["Zr", 0.1074, 0.5714, 0.8788], ["O", 0.3425, 0.1739, 0.856], ["O", 0.5153, 0.0481, 0.7824], ["O", 0.1551, 0.5296, 0.769], ["O", 0.5178, 0.7953, 0.7676], ["O", 0.3132, 0.6395, 0.8888], ["Zr", 0.3373, 0.9659, 0.7573], ["Ti", 0.078, 0.4185, 0.6922], ["Ti", 0.662, 0.6563, 0.9335], ["O", 0.7596, 0.571, 0.7244], ["O", 0.5076, 0.0104, 0.961], ["O", 0.9692, 0.3479, 0.8778], ["O", 0.9664, 0.6264, 0.9036], ["O", 0.3086, 0.6959, 0.6671], ["O", 0.9796, 0.4713, 0.6639], ["Zr", 0.3479, 0.618, 0.7486], ["O", 0.8127, 0.1464, 0.7683], ["O", 0.1671, 0.7705, 0.8637], ["O", 0.1766, 0.831, 0.9577], ["Zr", 0.721, 0.9235, 0.7576], ["Zr", 0.1148, 0.7399, 0.8227], ["Zr", 0.3504, 0.0049, 0.9324], ["O", 0.6438, 0.5065, 0.9072], ["O", 0.2001, 0.9211, 0.7197], ["O", 0.0029, 0.0107, 0.663], ["O", 0.3823, 0.5266, 0.7896]]}, "definitions": "The barrier for holes is the channel's valence edge less the insulator's, and that for electrons is the insulator's conduction edge less the channel's. By our own rule, the glass's valence edge passes over one filled level for every 20 anions, which in oxides usually puts it 0.2 to 0.7 eV under the highest, and with nitrogen can put it further. Its conduction edge passes over up to as many empty levels that are spread over fewer than ten atoms.", "run_times": ["r²SCAN and HSE06 on the channel's crystal (4 atoms): 11 s on 16 vCPUs (Intel Xeon).", "melt, quench and vibrations of the glass with PET-MAD, 6 runs (99 atoms): 1,673 to 2,534 s each on 4 vCPUs (AMD EPYC, Intel Xeon).", "r²SCAN relaxation of the glass in the DFT code, 6 runs (99 atoms): 88 to 442 s each on 16 vCPUs (AMD EPYC, Intel Xeon).", "levels of the glass in the DFT code, once with HSE06 and twice with dielectric-dependent PBE0, 6 runs (99 atoms): 208 to 513 s each on 16 vCPUs (AMD EPYC, Intel Xeon).", "melt and quench of the insulator on the channel with PET-MAD, 10 runs (282 atoms): 1,177 to 1,842 s each on 16 vCPUs (AMD EPYC).", "r²SCAN relaxation of the stack in the DFT code, 10 runs (372 atoms): 334 to 825 s each on 16 vCPUs (AMD EPYC, Intel Xeon)."]}